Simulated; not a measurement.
{"title": "HF breaking the last Si–O back bond of (*O)SiF₃, with H₂O as the proton's relay, on amorphous SiO₂ with 4.1 OH per nm² (after 2 HF), at site 3", "sort": "cleavage of the last back bond", "process": "chemical etching, by neutral molecules or atoms in a vacuum, with no ions, light or solvent", "equation": "(*O)SiF₃ + HF(g) + H₂O(g) → *OH + H₂O(g) + SiF₄(g)", "notation": "A star marks an atom that is bound to the rest of the solid, a dot a dangling bond, and (g) one molecule or atom in the gas.", "surface": "amorphous SiO₂ with 4.1 OH per nm². On the reacting Si atom, F took the place of OH. The surface had already been through (*O)₃SiF + HF(g) → (*O)₂SiF₂ + *OH. Then came (*O)₂SiF₂ + HF(g) → (*O)SiF₃ + *OH. Each earlier step gave the lowest such product that a search found, whatever its barrier. The values are those of this slab's site 3 alone, and a glass's other sites can differ widely, even with the same formula.", "molecules": ["HF, hydrogen fluoride", "H₂O, water"], "series": [{"series": "A molecule breaks one of a surface atom's bonds (the etchant: HF; the surface: amorphous SiO₂ with 4.1 OH per nm²; the site: 3; the bond: to *O (a back bond); the atom's end groups: F₃; the atom's bonds to the solid: 1; the earlier steps: 2 × HF)", "what_changes": "the proton's relay", "here": "H₂O"}, {"series": "A molecule breaks one of a surface atom's bonds (the etchant: HF; the proton's relay: H₂O; the atom's end groups: F₃; the atom's bonds to the solid: 1; the earlier steps: 2 × HF; the kind of bond: one to the solid)", "what_changes": "the surface and its site", "here": "amorphous SiO₂ with 4.1 OH per nm²; site 3; (*O)SiF₃; bond to *O (a back bond)"}, {"series": "A molecule breaks one of a surface atom's bonds (the etchant: HF; the proton's relay: H₂O; the surface: amorphous SiO₂ with 4.1 OH per nm²; the site: 3; the atom's end groups at first: F; the kind of bond: one to the solid; the earlier steps' gas: HF)", "what_changes": "the number of earlier steps on that atom", "here": "2, (*O)SiF₃, bond to *O (a back bond)"}], "method": {"slab": "The slab was cut from a glass that the learned potential PET-MAD-S 1.6 quenched from the melt, and that r²SCAN+rVV10 relaxed to zero stress. Its lower part is held, and the cut bonds there are capped with H or OH. That potential chose which silanols to condense, and annealed the top, and r²SCAN+rVV10 then chose among several forms. For this record DFT relaxed all but the 34 held atoms of the slab's 104 (Si₂₉H₁₃O₅₉F₃), in a periodic cell of 12.05 by 12.04 Å at 91° (1.45 nm²) that is 27.5 Å high.", "dft": "Plane-wave PAW DFT, with a cutoff of 570 eV (around which the plane waves fade out), the Γ point alone, Gaussian smearing of 0.01 eV and a dipole correction. Each gas is one molecule in a box, at the same cutoff. Structures were converged on r²SCAN+rVV10's own forces, to 0.03 eV/Å unless a doubt says otherwise, by our optimiser, in which a learned potential only chooses the next point. Each energy is then a single point with a search for lower electronic states, magnetic ones included. The values in HSE06-D3(BJ), rev-vdW-DF2, RPBE and ωB97M-V are such single points on r²SCAN+rVV10's structures, and not those methods' own minima or saddles. RPBE has no dispersion term, so can put a state that dispersion binds, as it does a large adsorbed molecule, far too high.", "search": "Paths were searched with the potential PET-MAD (PET-MAD-S 1.6, learned from r²SCAN without spin), with D3(BJ) added. From 1 choice of reacting atoms it relaxed 179 poses with the bonds half made, tried to climb from 31 of them to saddles, and drove the bonds from 16 other starts, and found 26 paths, repeats included. 5 of the lowest paths were then tried in DFT. The record gives one that runs downhill from the gas if there is one, and otherwise the lowest, preferring those without side reactions. Each saddle has a negative curvature in DFT, and was followed down on both sides. A lower path, or another reaction altogether, may exist. Any barrier between the gas and the path's start wasn't searched for in DFT. Beside those counts, a second search from 40 new starts, with another learned potential, offered DFT two further paths. The lowest product was also sought by a second search, from new starts. Adsorbed forms were then sought again, by 236 relaxations on PET-MAD, this time also keeping those in which a proton passes to a base. DFT relaxed none of the new forms.", "clusters": "A value “on a cluster” is the slab's in ωB97M-V, plus the named method's less ωB97M-V's on H6F4O2Si2, which is cut from each structure around the reacting atoms, with H on its 3 cut bonds. A gas is its own cluster. Those runs are the DFT code's, all-electron and scalar-relativistic, with the functionals in x2c-TZVPPall with added diffuse functions, and with no counterpoise correction. CCSD(T) is on restricted Hartree–Fock orbitals, with a frozen core and frozen natural orbitals, in x2c-TZVPPall, and MP2 adds the step to x2c-QZVPPall with diffuse functions, without extrapolating. Whatever the cluster leaves out, such as most of a molecule's binding by dispersion, stays the hybrid's. As a test of the cut, the change from r²SCAN+rVV10 to ωB97M-V in the barrier differs by 0.06 eV between cluster and slab, or 12% of that value. The lowest product has a cluster of its own, around its reacting atoms and any other changed bonds, which is cut from the surface before the step too. No test of that cut is given.", "zero_point_terms": "They are harmonic, from the vibrations of 11 atoms at and around the reacting bonds, with all the others held.", "warnings": "The optimiser's points go through the program's interface for dynamics, which can warn of a trajectory's energy whenever the search jumps to an unrelated structure. A real change of electronic state at a given structure shows against its single point, and is then listed as a doubt."}, "known_errors": ["Where 17 saddles from the same search were set against experiments, mostly for small molecules on silicon and metals, r²SCAN+rVV10's energy from the gas was off by 0.38 eV on average (70% of their mean size), and too low in 16. Against seven measured activation energies of eliminations from silanes, halodisilanes and germanes in the gas, r²SCAN+rVV10 with zero-point terms was off by 0.18 eV on average (8%), and missed our mark on the changes between like reactions (0.28 eV off, or about 100% of their mean size). On those molecules ωB97M-V (7%) and CCSD(T) (5%) met our marks. The highest step of one atom's removal didn't predict the measured activation energies of eight whole etches of Si and SiO₂, and missed our mark. Three of those, all by halogens or their atoms, had a stage for which no path to a stable product was found, and the other five were off by 0.8 eV on average (about 80%).", "In a random 44 steps with a whole barrier, a harder search from another seed moved that by a mean 0.04 eV (3%), and lowered no highest saddle by over 0.05 eV, but in two it found only a barrier 0.3 or 0.5 eV (5 or 48%) higher. Of eight with a partial or stray path, it lowered one by 1.05 eV (75% of those barriers' mean). Of 11 with no barrier, it gave a saddle in one. ", "Energies are electronic ones, extrapolated to no smearing, with no zero-point, thermal or entropy terms and no spin–orbit coupling. They hold for this slab and coverage, and the slab's size wasn't varied for this case.", "A lower adsorbed form may still lie nearby. ", "A surface that earlier steps prepared may not be in its lowest form. "], "doubts": ["This is one patch of 1.5 nm² of one glass, whose sites differ from each other and from other patches'. It has strained small rings, and hollows about 5 Å deep."], "reacting_bonds": {"mechanism_searched": "The reacting Si atom gains F, and the O atom from which it parts gains H. The proton goes by way of H₂O, which takes it and gives up one of its own.", "site_and_mechanism": "by a relay", "bonds_to_form": ["Si79–F105", "O107–H106", "O80–H108"], "bonds_to_break": ["F105–H106", "O107–H108", "Si79–O80"]}, "outcome": "Three saddles were found on the path. The step's largest rise is from the adsorbed complex to the products apart.", "values": [{"quantity": "barrier", "definition": "The energy of saddle 1 less that of the adsorbed complex. It's the path's largest rise from a minimum to a later saddle. The path itself starts 0.27 eV above the latter, and no barrier between those two was calculated. Each method takes its own largest such value, among the sound states that it calculated, so in CCSD(T) on a cluster, HSE06-D3(BJ), rev-vdW-DF2, RPBE and ωB97M-V it's from the adsorbed complex to saddle 2.", "eV": {"r²SCAN+rVV10": 0.55, "CCSD(T) on a cluster": 0.68, "HSE06-D3(BJ)": 0.67, "rev-vdW-DF2": 0.64, "RPBE": 0.86, "ωB97M-V": 0.58}, "agreement": "The slab's 4 methods with dispersion span 0.12 eV, or 22% of r²SCAN+rVV10's value.", "zero_point_term_to_add_eV": {"r²SCAN+rVV10": 0.0}}, {"quantity": "saddle's energy from the gas", "definition": "The energy of saddle 1 less that of the reactants apart. It's negative where the saddle lies below the gas's level. Each method takes its own largest such value, among the sound states that it calculated, so in CCSD(T) on a cluster, HSE06-D3(BJ), rev-vdW-DF2, RPBE and ωB97M-V it's from the reactants apart to saddle 2.", "eV": {"r²SCAN+rVV10": -1.0, "CCSD(T) on a cluster": -0.62, "HSE06-D3(BJ)": -0.78, "rev-vdW-DF2": -0.81, "RPBE": -0.01, "ωB97M-V": -0.76}, "agreement": "The slab's 4 methods with dispersion agree on the sign, and span 0.24 eV, or 24% of r²SCAN+rVV10's value.", "zero_point_term_to_add_eV": {"r²SCAN+rVV10": 0.18}}, {"quantity": "reverse barrier", "definition": "The energy of saddle 1 less that of intermediate 1. It's the largest such rise on the way back from the path's end. Each method takes its own largest such value, among the sound states that it calculated, so in CCSD(T) on a cluster, HSE06-D3(BJ), rev-vdW-DF2, RPBE and ωB97M-V it's from the path's end to saddle 2.", "eV": {"r²SCAN+rVV10": 0.19, "CCSD(T) on a cluster": 0.32, "HSE06-D3(BJ)": 0.19, "rev-vdW-DF2": 0.18, "RPBE": 0.53, "ωB97M-V": 0.22}, "agreement": "The slab's 4 methods with dispersion span 0.04 eV, or 21% of r²SCAN+rVV10's value.", "zero_point_term_to_add_eV": {"r²SCAN+rVV10": -0.02}}, {"quantity": "largest rise", "definition": "Each method's own largest rise from one state to a later one, between the reactants and the products, among the states that it calculated. In r²SCAN+rVV10 it's from the adsorbed complex to the products apart.", "eV": {"r²SCAN+rVV10": 1.48, "CCSD(T) on a cluster": 1.27, "HSE06-D3(BJ)": 1.43, "rev-vdW-DF2": 1.34, "RPBE": 0.86, "ωB97M-V": 1.31}, "agreement": "The slab's 4 methods with dispersion span 0.17 eV, or 11% of r²SCAN+rVV10's value.", "zero_point_term_to_add_eV": {"r²SCAN+rVV10": -0.12}}, {"quantity": "adsorption energy", "definition": "The energy of the adsorbed complex less that of the reactants apart. It's negative where the gas binds, before it reacts. Only places near the reacting sites were searched.", "eV": {"r²SCAN+rVV10": -1.55, "CCSD(T) on a cluster": -1.3, "HSE06-D3(BJ)": -1.45, "rev-vdW-DF2": -1.45, "RPBE": -0.87, "ωB97M-V": -1.34}, "agreement": "The slab's 4 methods with dispersion agree on the sign, and span 0.21 eV, or 14% of r²SCAN+rVV10's value. RPBE, without dispersion, has the same sign as r²SCAN+rVV10.", "zero_point_term_to_add_eV": {"r²SCAN+rVV10": 0.18}}, {"quantity": "reaction energy", "definition": "The energy of the products apart less that of the reactants apart. It's negative where the step releases energy. The surface after was relaxed from this path's end, and may not be in its lowest form.", "eV": {"r²SCAN+rVV10": -0.07, "CCSD(T) on a cluster": -0.03, "HSE06-D3(BJ)": -0.02, "rev-vdW-DF2": -0.11, "RPBE": -0.37, "ωB97M-V": -0.04}, "agreement": "The slab's 4 methods with dispersion agree on the sign, and span 0.09 eV. RPBE, without dispersion, has the same sign as r²SCAN+rVV10.", "zero_point_term_to_add_eV": {"r²SCAN+rVV10": 0.06}}, {"quantity": "reaction energy to the lowest product found", "definition": "The same equation's energy, to the lowest product of a separate search over sites and conformers, which a learned potential proposed and DFT relaxed. No path to that product was calculated. This case's series take this value. Its route or site: by a relay. In it O80 is bonded to H108 and Si75; H108 is bonded to O80. r²SCAN+rVV10 chose that product, and in RPBE the record's other one is lower.", "eV": {"r²SCAN+rVV10": -0.13, "CCSD(T) on a cluster": -0.1, "HSE06-D3(BJ)": -0.02, "rev-vdW-DF2": -0.11, "RPBE": -0.26, "ωB97M-V": -0.11}, "agreement": "The slab's 4 methods with dispersion agree on the sign, and span 0.11 eV, or 85% of r²SCAN+rVV10's value. RPBE, without dispersion, has the same sign as r²SCAN+rVV10."}, {"quantity": "reaction energy before anything leaves", "definition": "The energy of the path's end less that of the reactants apart.", "eV": {"r²SCAN+rVV10": -1.12, "CCSD(T) on a cluster": -0.94, "HSE06-D3(BJ)": -0.97, "rev-vdW-DF2": -0.99, "RPBE": -0.54, "ωB97M-V": -0.99}, "agreement": "The slab's 4 methods with dispersion agree on the sign, and span 0.15 eV, or 13% of r²SCAN+rVV10's value. RPBE, without dispersion, has the same sign as r²SCAN+rVV10.", "zero_point_term_to_add_eV": {"r²SCAN+rVV10": 0.2}}, {"quantity": "desorption energy of what leaves", "definition": "The energy of the products apart less that of the path's end. It includes the surface's relaxation afterwards, and no barrier to it was searched for.", "eV": {"r²SCAN+rVV10": 1.05, "CCSD(T) on a cluster": 0.91, "HSE06-D3(BJ)": 0.96, "rev-vdW-DF2": 0.88, "RPBE": 0.17, "ωB97M-V": 0.95}, "agreement": "The slab's 4 methods with dispersion agree on the sign, and span 0.17 eV, or 16% of r²SCAN+rVV10's value. RPBE, without dispersion, has the same sign as r²SCAN+rVV10.", "zero_point_term_to_add_eV": {"r²SCAN+rVV10": -0.14}}], "rate_constants": {"about": "log₁₀ of rates in s⁻¹ over one saddle at one site, by harmonic transition-state theory. Each takes its method's energies, and r²SCAN+rVV10's quantum vibrations of the atoms that the zero-point terms cover, with those under 50 cm⁻¹ raised to that. The spread is that of the methods with dispersion. It isn't the whole error, since tunnelling, other paths, anharmonic motion and the other atoms' entropy are left out. None is given where a barrier is too low for the theory, or from a molecule that the method binds by under 3kT. They haven't been checked against measurements, and aren't rates of growth or etching.", "tables": [{"of": "From the adsorbed complex over saddle 1. The molecule can desorb instead, so this doesn't rank gases by how readily they react. The products lie above this saddle, so the whole step can be far slower. In CCSD(T) on a cluster, HSE06-D3(BJ), rev-vdW-DF2, RPBE and ωB97M-V another of the path's rises is larger, so there the step can be slower than this.", "rates": [{"celsius": 25, "log10_per_second": {"r²SCAN+rVV10": 3.3, "CCSD(T) on a cluster": 3.2, "HSE06-D3(BJ)": 2.3, "rev-vdW-DF2": 2.5, "RPBE": 1.7, "ωB97M-V": 4.0}, "spread_in_decades": 1.7}, {"celsius": 250, "log10_per_second": {"r²SCAN+rVV10": 7.4, "CCSD(T) on a cluster": 7.4, "HSE06-D3(BJ)": 6.8, "rev-vdW-DF2": 7.0, "RPBE": 6.5, "ωB97M-V": 7.8}, "spread_in_decades": 1.0}, {"celsius": 600, "log10_per_second": {"r²SCAN+rVV10": 9.6, "CCSD(T) on a cluster": 9.6, "HSE06-D3(BJ)": 9.3, "rev-vdW-DF2": 9.4, "RPBE": 9.1, "ωB97M-V": 9.9}, "spread_in_decades": 0.6}]}, {"of": "Backwards from intermediate 1 over saddle 1. The molecule can desorb instead, so this doesn't rank gases by how readily they react. In HSE06-D3(BJ) and ωB97M-V another of the path's rises is larger, so there the step can be slower than this.", "rates": [{"celsius": 25, "log10_per_second": {"r²SCAN+rVV10": 10.4, "CCSD(T) on a cluster": null, "HSE06-D3(BJ)": 11.4, "rev-vdW-DF2": 11.1, "RPBE": null, "ωB97M-V": 11.8}}, {"celsius": 250, "log10_per_second": {"r²SCAN+rVV10": 12.0, "CCSD(T) on a cluster": null, "HSE06-D3(BJ)": null, "rev-vdW-DF2": null, "RPBE": null, "ωB97M-V": null}}]}]}, "notes": ["Where two minima follow each other on the path, the saddle between them wasn't located. They can differ in conformation or in bonding."], "states": {"about": "All of these are r²SCAN+rVV10's, unless a key names another method. An atom's number is its place in the cell, and a bonded neighbour is any atom within about 1.3 times the sum of the covalent radii, which at a saddle can be a mere contact. Energies count from the surface before the step, with any arriving gas far away. An imaginary wavenumber is from DFT's curvature along a direction that the optimiser's model gave, so its size is a lower limit. Stiff vibrations are the harmonic ones above 1300 cm⁻¹, of the atoms around the reacting bonds alone. A slab's gap and edges are those of the whole thin slab at its k-points, surface states and underside included, so they aren't the material's own. Where a molecule has no bound empty level, its LUMO is a state of its box. The dipole is the whole cell's, and is positive where its positive end is on top.", "in_order": [{"state": "the surface before the step", "is": "a minimum", "lengths_Å": {"Si79–O80": 1.59}, "bonded_neighbours_Å": {"Si79": "F101 1.57, F100 1.57, F103 1.57, O80 1.59", "O80": "Si79 1.59, Si75 1.61"}, "bader_charges_e": {"Si79": 3.39, "O80": -1.67}, "gap_eV": {"r²SCAN+rVV10": 6.31, "HSE06-D3(BJ)": 7.44}, "band_edges_from_the_vacuum_eV": {"r²SCAN+rVV10": {"highest_filled": -8.31, "lowest_empty": -2.0}, "HSE06-D3(BJ)": {"highest_filled": -9.24, "lowest_empty": -1.8}}, "dipole_e_Å": -0.59, "angles_deg": {"Si79–O80–Si75": 150}}, {"state": "the first arriving gas", "is": "a molecule of HF", "lengths_Å": {"F105–H106": 0.92}, "stiff_vibrations_per_cm": [4095], "bonded_neighbours_Å": {"F105": "H106 0.92", "H106": "F105 0.92"}, "bader_charges_e": {"F105": -0.72, "H106": 0.72}, "homo_lumo_gap_eV": {"r²SCAN+rVV10": 9.73, "HSE06-D3(BJ)": 10.74}}, {"state": "the second arriving gas", "is": "a molecule of H₂O", "lengths_Å": {"O107–H108": 0.96}, "stiff_vibrations_per_cm": [1643, 3811, 3912], "bonded_neighbours_Å": {"O107": "H108 0.96, H109 0.96", "H108": "O107 0.96"}, "bader_charges_e": {"O107": -1.14, "H108": 0.57}, "homo_lumo_gap_eV": {"r²SCAN+rVV10": 7.22, "HSE06-D3(BJ)": 7.97}}, {"state": "the adsorbed complex", "is": "a minimum off the path, the lowest that was found with the gas whole, which may lie at another site", "energy_eV": -1.55, "lengths_Å": {"O107–H106": 1.33, "F105–H106": 1.04, "O107–H108": 0.96, "H109–O96": 1.65, "F105–H99": 1.72}, "stiff_vibrations_per_cm": [1380, 1672, 2039, 3235, 3822], "bonded_neighbours_Å": {"O96": "H97 0.98, Si72 1.64", "H99": "O98 0.98", "F105": "H106 1.04", "H106": "F105 1.04", "O107": "H108 0.96, H109 0.99", "H108": "O107 0.96", "H109": "O107 0.99"}, "bader_charges_e": {"O96": -1.47, "H99": 0.66, "F105": -0.78, "H106": 0.72, "O107": -1.21, "H108": 0.62, "H109": 0.66, "sum over the atoms from the gas": 0.0}, "gap_eV": {"r²SCAN+rVV10": 6.33, "HSE06-D3(BJ)": 7.48}, "dipole_e_Å": -0.66}, {"state": "the path's start", "is": "a minimum", "energy_eV": -1.28, "lengths_Å": {"Si79–F105": 4.53, "O107–H106": 1.6, "O80–H108": 4.51, "F105–H106": 0.96, "O107–H108": 0.96, "Si79–O80": 1.59}}, {"state": "saddle 1", "is": "a saddle", "energy_eV": -1.0, "lengths_Å": {"Si79–F105": 2.47, "O107–H106": 1.45, "O80–H108": 2.82, "F105–H106": 1.0, "O107–H108": 0.96, "Si79–O80": 1.61}, "angles_deg": {"H106–F105–Si79": 109, "O80–Si79–F105": 80, "F105–H106–O107": 172, "H108–O107–H106": 109, "O107–H108–O80": 105, "Si79–O80–H108": 121}, "imaginary_wavenumber_per_cm": 53, "stiff_vibrations_per_cm": [1665, 2661, 3485, 3836], "bonded_neighbours_Å": {"Si79": "F100 1.56, F101 1.57, F103 1.60, O80 1.61", "O80": "Si79 1.61, Si75 1.62", "F105": "H106 1.00", "H106": "F105 1.00", "O107": "H108 0.96, H109 0.98", "H108": "O107 0.96"}, "bader_charges_e": {"Si79": 3.39, "O80": -1.67, "F105": -0.79, "H106": 0.72, "O107": -1.18, "H108": 0.6}, "gap_eV": {"r²SCAN+rVV10": 6.18, "HSE06-D3(BJ)": 7.32}, "dipole_e_Å": -0.87}, {"state": "intermediate 1", "is": "a minimum", "energy_eV": -1.19, "lengths_Å": {"Si79–F105": 1.76, "O107–H106": 1.07, "O80–H108": 2.33, "F105–H106": 1.32, "O107–H108": 0.97, "Si79–O80": 1.67}, "stiff_vibrations_per_cm": [1347, 1710, 1742, 2119, 2653, 3727], "bonded_neighbours_Å": {"Si79": "F100 1.58, F101 1.60, F103 1.68, F105 1.76, O80 1.67", "O80": "Si75 1.61, Si79 1.67", "F105": "Si79 1.76", "H106": "O107 1.07", "O107": "H108 0.97, H109 1.03, H106 1.07", "H108": "O107 0.97"}, "bader_charges_e": {"Si79": 3.4, "O80": -1.67, "F105": -0.83, "H106": 0.7, "O107": -1.2, "H108": 0.64}, "gap_eV": {"r²SCAN+rVV10": 6.04, "HSE06-D3(BJ)": 7.17}, "dipole_e_Å": -0.91}, {"state": "intermediate 2", "is": "a minimum", "energy_eV": -1.19, "lengths_Å": {"Si79–F105": 1.67, "O107–H106": 0.98, "O80–H108": 1.44, "F105–H106": 1.82, "O107–H108": 1.06, "Si79–O80": 1.72}}, {"state": "saddle 2", "is": "a saddle", "energy_eV": -1.0, "lengths_Å": {"Si79–F105": 1.63, "O107–H106": 0.97, "O80–H108": 1.12, "F105–H106": 2.31, "O107–H108": 1.31, "Si79–O80": 1.83}, "angles_deg": {"H106–F105–Si79": 122, "O80–Si79–F105": 84, "F105–H106–O107": 108, "H108–O107–H106": 104, "O107–H108–O80": 178, "Si79–O80–H108": 115}, "imaginary_wavenumber_per_cm": 66, "stiff_vibrations_per_cm": [1450, 1630, 1698, 3288, 3796], "bonded_neighbours_Å": {"Si79": "F100 1.58, F101 1.63, F105 1.63, F103 1.65, O80 1.83", "O80": "H108 1.12, Si75 1.65, Si79 1.83", "F105": "Si79 1.63", "H106": "O107 0.97", "O107": "H106 0.97, H109 0.99", "H108": "O80 1.12"}, "bader_charges_e": {"Si79": 3.4, "O80": -1.57, "F105": -0.86, "H106": 0.62, "O107": -1.19, "H108": 0.67}, "gap_eV": {"r²SCAN+rVV10": 6.07, "HSE06-D3(BJ)": 7.21}, "dipole_e_Å": -0.85}, {"state": "intermediate 3", "is": "a minimum", "energy_eV": -1.13, "lengths_Å": {"Si79–F105": 1.58, "O107–H106": 0.96, "O80–H108": 1.04, "F105–H106": 3.77, "O107–H108": 1.47, "Si79–O80": 1.98}}, {"state": "saddle 3", "is": "a saddle", "energy_eV": -1.08, "lengths_Å": {"Si79–F105": 1.57, "O107–H106": 0.96, "O80–H108": 1.01, "F105–H106": 4.2, "O107–H108": 1.58, "Si79–O80": 2.41}, "angles_deg": {"H106–F105–Si79": 77, "O80–Si79–F105": 80, "F105–H106–O107": 79, "H108–O107–H106": 113, "O107–H108–O80": 179, "Si79–O80–H108": 112}, "imaginary_wavenumber_per_cm": 55, "stiff_vibrations_per_cm": [1654, 2949, 3521, 3861], "bonded_neighbours_Å": {"Si79": "F103 1.56, F100 1.57, F105 1.57, F101 1.59", "O80": "H108 1.01, Si75 1.61", "F105": "Si79 1.57", "H106": "O107 0.96", "O107": "H106 0.96, H109 0.98", "H108": "O80 1.01"}, "bader_charges_e": {"Si79": 3.39, "O80": -1.51, "F105": -0.87, "H106": 0.59, "O107": -1.19, "H108": 0.67}, "gap_eV": {"r²SCAN+rVV10": 6.3, "HSE06-D3(BJ)": 7.43}, "dipole_e_Å": -0.53}, {"state": "the path's end", "is": "a minimum", "energy_eV": -1.12, "lengths_Å": {"Si79–F105": 1.57, "O107–H106": 0.96, "O80–H108": 0.99, "F105–H106": 4.15, "O107–H108": 1.64, "Si79–O80": 2.79}, "stiff_vibrations_per_cm": [1653, 3146, 3544, 3854], "bonded_neighbours_Å": {"Si79": "F103 1.56, F105 1.57, F100 1.57, F101 1.57", "O80": "H108 0.99, Si75 1.60", "F105": "Si79 1.57", "H106": "O107 0.96", "O107": "H106 0.96, H109 0.98", "H108": "O80 0.99"}, "bader_charges_e": {"Si79": 3.4, "O80": -1.51, "F105": -0.86, "H106": 0.59, "O107": -1.19, "H108": 0.67}, "gap_eV": {"r²SCAN+rVV10": 6.24, "HSE06-D3(BJ)": 7.38}, "dipole_e_Å": -0.55}, {"state": "the surface after the step", "is": "a minimum", "lengths_Å": {"O80–H108": 0.96}, "stiff_vibrations_per_cm": [3859], "bonded_neighbours_Å": {"O80": "H108 0.96, Si75 1.61", "H108": "O80 0.96"}, "bader_charges_e": {"O80": -1.44, "H108": 0.62}, "gap_eV": {"r²SCAN+rVV10": 6.32, "HSE06-D3(BJ)": 7.43}, "band_edges_from_the_vacuum_eV": {"r²SCAN+rVV10": {"highest_filled": -8.23, "lowest_empty": -1.92}, "HSE06-D3(BJ)": {"highest_filled": -9.16, "lowest_empty": -1.73}}, "dipole_e_Å": -0.52}, {"state": "the first leaving gas", "is": "a molecule of H₂O", "lengths_Å": {"O107–H106": 0.96}, "stiff_vibrations_per_cm": [1641, 3811, 3912], "bonded_neighbours_Å": {"H106": "O107 0.96", "O107": "H106 0.96, H109 0.96"}, "bader_charges_e": {"H106": 0.57, "O107": -1.14}, "homo_lumo_gap_eV": {"r²SCAN+rVV10": 7.22, "HSE06-D3(BJ)": 7.97}}, {"state": "the second leaving gas", "is": "a molecule of SiF₄", "lengths_Å": {"Si79–F105": 1.56}, "bonded_neighbours_Å": {"Si79": "F103 1.56, F105 1.56, F101 1.56, F100 1.56", "F105": "Si79 1.56"}, "bader_charges_e": {"Si79": 3.4, "F105": -0.85}, "homo_lumo_gap_eV": {"r²SCAN+rVV10": 10.51, "HSE06-D3(BJ)": 11.53}}]}, "structures": {"about": "Positions in Å of the reacting groups and the atoms that hold them, with the vacuum along +z. The minima and saddles are r²SCAN+rVV10's. The slab is periodic in its plane, so two bonded atoms may be printed a cell apart.", "the path's start": "Si75 12.93 8.47 14.58; Si79 11.13 8.52 17.11; O80 12.30 8.31 16.05; F100 10.38 7.17 17.35; F101 10.12 9.63 16.68; F103 11.76 8.95 18.48; F105 8.60 4.87 18.01; H106 9.30 4.34 17.63; O107 10.54 3.72 16.81; H108 11.32 4.08 17.24; H109 10.43 4.27 15.99", "saddle 1": "Si75 12.91 8.45 14.58; Si79 11.46 9.30 17.05; O80 12.23 8.31 16.05; F100 11.74 9.00 18.56; F101 9.96 9.64 16.73; F103 12.15 10.72 16.81; F105 10.22 7.20 17.46; H106 10.82 6.42 17.28; O107 11.58 5.27 16.84; H108 12.47 5.56 16.59; H109 11.11 5.12 16.00", "saddle 2": "Si75 12.95 8.47 14.57; Si79 11.61 9.58 17.14; O80 12.27 8.26 16.06; F100 12.69 9.66 18.29; F101 10.47 10.71 17.40; F103 12.27 10.56 16.00; F105 10.62 8.41 17.69; H106 11.19 6.17 17.60; O107 11.66 6.02 16.77; H108 12.01 7.21 16.38; H109 10.98 5.72 16.12", "saddle 3": "Si75 12.94 8.47 14.62; Si79 11.42 10.17 17.38; O80 12.34 8.34 16.11; F100 11.56 9.04 18.46; F101 10.85 11.40 18.21; F103 12.76 10.75 16.80; F105 10.26 9.93 16.35; H106 11.09 6.08 17.82; O107 11.52 6.04 16.96; H108 12.03 7.44 16.45; H109 10.85 5.73 16.32", "the path's end": "Si75 12.95 8.46 14.63; Si79 11.27 10.43 17.58; O80 12.36 8.32 16.10; F100 11.38 9.19 18.54; F101 10.73 11.61 18.46; F103 12.65 10.86 17.01; F105 10.18 10.14 16.49; H106 10.90 6.29 17.86; O107 11.40 6.07 17.07; H108 12.03 7.45 16.46; H109 10.75 5.78 16.40"}, "run_times": ["r²SCAN+rVV10 relaxation, with the learned potential PET-MAD choosing the steps, 22 runs (100 to 109 atoms): 41 to 258 s each on 16 vCPUs (AMD EPYC, AMD EPYC 9755, Intel Xeon, Intel Xeon 6975P-C).", "r²SCAN+rVV10 single point, with a search for lower electronic states, 30 runs (100 to 109 atoms): 35 to 215 s each on 16 vCPUs (AMD EPYC, AMD EPYC 9755, Intel Xeon, Intel Xeon 6975P-C).", "search for the lowest product with the learned potential PET-MAD and D3(BJ), 4 runs (102 to 109 atoms): 366 to 661 s each on 16 vCPUs (AMD EPYC, Intel Xeon).", "r²SCAN+rVV10 relaxation of a molecule in the DFT code, with the learned potential PET-MAD choosing the steps, 5 runs (2 to 5 atoms): 11 to 67 s each on 8 vCPUs (AMD EPYC, Intel Xeon).", "r²SCAN+rVV10 single point of a molecule in the DFT code, with a search for lower electronic states, 5 runs (2 to 5 atoms): 12 to 66 s each on 8 vCPUs (AMD EPYC, Intel Xeon).", "relaxations with the learned potential PET-MAD and D3(BJ) (104 atoms): 628 s on 8 vCPUs (Intel Xeon).", "search for the step's paths with the learned potential PET-MAD and D3(BJ) (109 atoms): 6,847 s on 16 vCPUs (AMD EPYC).", "starts for a second search with the learned potential PET-MAD and D3(BJ) (109 atoms): 474 s on 8 vCPUs (Intel Xeon).", "searches for saddles and their ends with a learned potential, and not DFT (109 atoms): 153 s on one shared H100.", "single points on a second search's paths with the learned potential PET-MAD and D3(BJ) (109 atoms): 341 s on 4 vCPUs (Intel Xeon).", "r²SCAN+rVV10 search for saddles and their ends in the DFT code, with the learned potential PET-MAD choosing the steps (109 atoms): 1,586 s on 16 vCPUs (AMD EPYC).", "first guesses at the step's saddles with the learned potential PET-MAD and D3(BJ) (106 atoms): 455 s on 16 vCPUs (AMD EPYC).", "relaxations with a learned potential, and not DFT (101 atoms): 12 s on one shared H100.", "checks of the proposed structures with the learned potential PET-MAD and D3(BJ) (106 atoms): 44 s on 8 vCPUs (AMD EPYC).", "rev-vdW-DF2 single point, with a search for lower electronic states, 3 runs (101 to 109 atoms): 40 to 78 s each on 16 vCPUs (AMD EPYC, Intel Xeon).", "RPBE single point, with a search for lower electronic states, 3 runs (101 to 109 atoms): 32 to 44 s each on 16 vCPUs (AMD EPYC, Intel Xeon).", "HSE06-D3(BJ) single point, with a search for lower electronic states, 3 runs (101 to 109 atoms): 319 to 499 s each on 16 vCPUs (Intel Xeon).", "ωB97M-V single point, with a search for lower electronic states, 3 runs (101 to 109 atoms): 1,254 to 1,666 s each on 16 vCPUs (Intel Xeon).", "rev-vdW-DF2 single point of a molecule in the DFT code, with a search for lower electronic states, 4 runs (2 to 5 atoms): 9 to 17 s each on 8 vCPUs (AMD EPYC, Intel Xeon).", "RPBE single point of a molecule in the DFT code, with a search for lower electronic states, 4 runs (2 to 5 atoms): 6 to 24 s each on 8 vCPUs (AMD EPYC, Intel Xeon).", "HSE06-D3(BJ) single point of a molecule in the DFT code, with a search for lower electronic states, 4 runs (2 to 5 atoms): 12 to 16 s each on 8 vCPUs (AMD EPYC, Intel Xeon).", "ωB97M-V single point of a molecule in the DFT code, with a search for lower electronic states, 4 runs (2 to 5 atoms): 30 to 107 s each on 8 vCPUs (AMD EPYC, Intel Xeon).", "rev-vdW-DF2 single points on 6 structures in the DFT code, with a search for lower electronic states (109 atoms): 179 s on 16 vCPUs (AMD EPYC).", "RPBE single points on 6 structures in the DFT code, with a search for lower electronic states (109 atoms): 179 s on 16 vCPUs (AMD EPYC).", "HSE06-D3(BJ) single points on 6 structures in the DFT code, with a search for lower electronic states (109 atoms): 1,136 s on 16 vCPUs (AMD EPYC).", "ωB97M-V single points on 6 structures in the DFT code, with a search for lower electronic states (109 atoms): 7,467 s on 16 vCPUs (Intel Xeon).", "r²SCAN+rVV10 force constants by finite differences in the DFT code, 8 runs (101 to 109 atoms): 148 to 1,446 s each on 16 vCPUs (AMD EPYC, Intel Xeon).", "r²SCAN+rVV10 force constants by finite differences in the DFT code, 4 runs (2 to 5 atoms): 25 to 135 s each on 8 vCPUs (AMD EPYC, Intel Xeon).", "search for adsorbed complexes with the learned potential PET-MAD and D3(BJ), 2 runs (109 atoms): 814 to 891 s each on 16 vCPUs (Intel Xeon).", "single points of a molecule or a capped cluster in HSE06-D3(BJ), ωB97M-V, r²SCAN+rVV10, in a triple-zeta basis, in the DFT code, 13 runs (2 to 14 atoms): 3 to 27 s each on 8 vCPUs (AMD EPYC, Intel Xeon).", "CCSD(T) of a molecule or a capped cluster in a triple-zeta basis, with MP2 in a quadruple-zeta one, in the DFT code, 7 runs (9 to 14 atoms): 37 to 171 s each on 16 vCPUs (AMD EPYC, Intel Xeon).", "CCSD(T) of a molecule or a capped cluster in a triple-zeta basis, with MP2 in a quadruple-zeta one, in the DFT code, 6 runs (2 to 6 atoms): 4 to 17 s each on 8 vCPUs (AMD EPYC, Intel Xeon)."]}